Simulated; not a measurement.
{"material": "amorphous Si₅₈Ca₃₃Zr₉ oxide", "nominal_atomic_percent": {"Ca": 12.36, "O": 62.55, "Si": 21.72, "Zr": 3.37}, "how_its_cells_were_made": "The learned potential PET-MAD-S 1.6 cooled 6 melts of about 100 atoms (starting temperature 3700 to 4300 K) at 81 to 94 K/ps, with its pressure corrected to DFT's, to 45% of their starting temperature, and then to 300 K in a few ps. VASP, in r²SCAN+rVV10 without spin, then relaxed each glass's atoms and volume at 0 K. Springs kept the hot anions from pairing. So fast a quench leaves more disorder than a real glass has, and the composition may really crystallise or unmix.", "cell": "Number 4 of 6. One cell's values scatter about the glass's.", "atoms_in_the_cell": {"Ca": 12, "O": 62, "Si": 22, "Zr": 3}, "structure": {"method": "A learned potential's quench, last relaxed in r²SCAN+rVV10 by our DFT code.", "cubic_cell_side_angstrom": 11.212, "positions_angstrom": {"Ca": [[4.61, 6.19, 1.0], [7.85, 5.98, 6.59], [10.58, 6.72, 3.28], [9.98, 10.12, 8.49], [7.16, 8.01, 3.78], [9.1, 9.23, 1.27], [2.2, 4.06, 3.35], [4.51, 10.64, 5.34], [11.21, 4.01, 6.47], [4.78, 6.36, 7.66], [2.22, 9.53, 7.69], [5.18, 2.59, 3.03]], "O": [[4.4, 1.87, 4.94], [2.92, 0.38, 6.7], [9.1, 2.6, 3.67], [3.2, 8.9, 5.78], [9.25, 6.24, 10.56], [6.98, 4.91, 8.58], [9.28, 11.2, 4.3], [1.56, 4.82, 8.74], [5.06, 6.08, 10.01], [5.39, 10.19, 7.58], [0.45, 6.17, 6.91], [9.59, 2.38, 0.06], [6.01, 6.08, 5.12], [8.52, 7.03, 1.86], [0.96, 7.63, 4.86], [7.89, 1.69, 5.85], [1.54, 9.99, 1.08], [0.47, 10.64, 5.16], [9.63, 7.15, 5.46], [9.8, 8.76, 10.34], [10.34, 9.12, 3.17], [3.72, 0.83, 11.03], [5.28, 7.19, 2.85], [5.63, 0.67, 1.56], [3.27, 2.7, 1.76], [10.87, 4.65, 4.23], [5.86, 10.63, 10.45], [2.62, 3.06, 10.37], [1.45, 5.93, 2.45], [10.48, 11.09, 0.24], [0.2, 4.13, 10.92], [0.36, 2.27, 4.7], [2.68, 8.89, 3.26], [11.2, 8.67, 7.2], [6.61, 7.72, 7.43], [0.7, 11.15, 8.13], [6.47, 9.43, 5.34], [1.93, 2.82, 6.75], [4.49, 4.73, 3.19], [0.12, 0.28, 2.69], [7.56, 2.37, 8.22], [5.02, 3.91, 7.37], [10.16, 1.85, 7.21], [7.03, 1.04, 3.51], [3.35, 6.55, 4.61], [7.01, 5.37, 0.3], [8.27, 0.5, 1.25], [9.36, 4.63, 1.38], [7.12, 9.73, 2.35], [5.82, 3.46, 10.08], [5.27, 1.67, 8.29], [7.84, 10.14, 7.63], [0.36, 6.99, 9.39], [2.73, 7.71, 0.93], [0.09, 7.19, 0.68], [4.16, 9.81, 1.19], [8.94, 4.05, 6.64], [8.49, 0.37, 9.82], [2.68, 7.2, 8.09], [0.01, 3.1, 2.16], [2.29, 5.54, 11.18], [1.31, 1.37, 0.57]], "Si": [[4.86, 6.12, 3.99], [2.55, 7.99, 4.66], [7.02, 0.08, 2.19], [10.45, 7.34, 10.46], [1.66, 4.34, 10.27], [8.4, 1.32, 4.38], [6.27, 5.05, 10.05], [11.05, 7.53, 6.11], [10.41, 3.53, 0.82], [8.5, 5.87, 0.75], [1.56, 6.56, 1.01], [1.34, 6.39, 8.27], [8.71, 2.52, 7.02], [9.18, 0.84, 11.16], [6.62, 9.25, 6.94], [4.83, 11.05, 0.38], [10.72, 10.51, 3.88], [2.78, 9.15, 1.68], [2.78, 2.02, 0.4], [6.08, 3.21, 8.44], [0.59, 0.08, 1.18], [10.64, 3.14, 3.73]], "Zr": [[6.63, 0.19, 8.75], [0.87, 0.95, 6.51], [3.79, 2.23, 6.76]]}}, "density": {"method": "The volume that VASP's r²SCAN+rVV10 gave after the learned potential's quench.", "known_error": "It was 4% from the measured density (root mean square) in 45 oxide glasses and dense films.", "g_per_cm3": 2.79}, "thermal_conductivity": {"method": "Calculated by the harmonic theory of Allen and Feldman, in r²SCAN+rVV10 without spin, by our plane-wave PAW DFT code. That relaxed the cell's atoms again at its volume, to 0.003 eV/Å, and found its force constants by perturbation theory, at 500 eV and Γ. They were interpolated to 4×4×4 wavevectors, with the long-ranged forces of the Born charges. A mode's diffusivity sums its couplings to the others by the heat flux, and we gave that sum's delta function a Gaussian's standard deviation of 1.3 meV, which is four spacings of the lower half of the modes. The modes have Bose–Einstein statistics, and the structure is frozen at every temperature. Anharmonicity, the long free paths of sound waves, any electrons' heat and a film's interfaces are left out.", "known_error": "It usually reads low, and it failed its check on films. For about 55 bulk oxide glasses at room temperature, it gave a median 0.8 of the measured value, and 0.65 to 1.1 for eight in ten. About a quarter of those were measured as diffusivities, which we multiplied by our own heat capacities. For 19 oxide and nitride films the median was 0.8 too, but that range was 0.5 to 1.6, and it predicted the changes between one laboratory's films no better than assuming none. In–Zn and In–Ga–Zn oxides read 0.45 to 0.75, and no oxide of Hf or Zr could be checked. Other temperatures are nearly unchecked, and the cold values can be much lower still, as Si₃N₄'s was at 100 K.", "at_300_k_w_per_m_k": 0.789, "along_x_y_and_z_at_300_k_w_per_m_k": [0.769, 0.875, 0.724], "by_temperature_w_per_m_k": {"100 K": 0.429, "150 K": 0.58, "200 K": 0.676, "250 K": 0.742, "300 K": 0.789, "400 K": 0.851, "500 K": 0.889, "600 K": 0.913}}, "dielectric_response": {"method": "Perturbation theory in r²SCAN+rVV10 by our DFT code, on a shifted 2×2×2 mesh, with the ions' part from the harmonic modes at Γ. One soft mode can dominate that part in a cell.", "known_error": "These weren't themselves checked against measurements. In 356 oxide cells both constants were a median 2% above those of a method in VASP, whose static constant erred by about 25% against measured oxides. That one was 1.6 to 1.8 times too high for five of nine films with much La or Zr, and only 0.4 to 0.6 of the four highest measured constants, those of Nb₂O₅, SrTa₂O₆, LaLuO₃ and a bismuth borate.", "electronic_dielectric_constant": 2.61, "static_dielectric_constant": 7.33, "mean_born_charges_e": {"Ca": 2.36, "O": -1.78, "Si": 3.15, "Zr": 4.2}}, "run_times": ["r²SCAN+rVV10 relaxation, perturbation theory with a field and Allen–Feldman sums in our DFT code (99 atoms): 453 s on 16 vCPUs (AMD EPYC)."]}